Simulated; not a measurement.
{"reaction": "ZnCl2(NMe3) → ZnCl2 + NMe3", "what": "Loss of NMe3 from dichloro(trimethylamine)zinc as a neutral molecule, in the gas", "ligands": {"NMe3": "trimethylamine"}, "about": "Each species is calculated as one uncharged molecule in vacuum, in its lowest form found, whatever its form in a real solid, liquid or vapour. Molecules are chosen to fill series, and some have never been made.", "series": ["Loss of NMe3 from MCl2(NMe3) as a neutral molecule, in the gas", "Loss of L from ZnCl2L as a neutral molecule, in the gas", "Loss of NMe3 from Zn(NMe3)Z2 as a neutral molecule, in the gas"], "method": {"program": "The DFT code, in Gaussian basis sets, with all electrons and scalar relativity (X2C).", "structures": "Shapes, conformers and spins were searched with the learned potential OrbMol-v2. The lowest few of each spin were then relaxed in PBE0-D3(BJ), which also gave the harmonic vibrations. That used x2c-TZVPPall on C and H, and the energies' basis on other atoms.", "energies": "Single points on those structures, each with a search for lower electronic states, in x2c-TZVPPall (quadruple zeta from K on) with added diffuse functions, and with no counterpoise correction. Open shells are unrestricted, and so is a singlet where that lowers it. Each species has the spin that is lowest in ωB97M-V, which is the main method. ωB97M(2) is a double hybrid.", "CCSD(T)": "On restricted Hartree–Fock orbitals, in x2c-TZVPPall, plus MP2's change on going to x2c-QZVPPall with added diffuse functions. Hf to Hg instead have cc-pwCVTZ-PP and cc-pwCVQZ-PP, with core potentials. The valence is correlated, with any shells just under it, and the rest is frozen. It isn't extrapolated to a complete basis.", "thermal_terms": "An ideal gas at 1 bar, of rigid rotors with PBE0-D3(BJ)'s unscaled harmonic vibrations. The entropy of modes under about 100 cm⁻¹ is damped by Grimme's formula. Only one conformer counts, so entropies and free energies of floppy molecules are rough. All the methods share these terms, and the spin–orbit shift.", "charges_and_bond_orders": "Intrinsic charges and spin populations come from the DFT code's own form of intrinsic atomic orbitals, and bond orders are Wiberg–Mayer indices in similar orbitals.", "spin_orbit_coupling": "Only degenerate radicals' first-order lowering is counted, from their PBE0 orbitals, or for a free atom from the DFT code's built-in PBE atom."}, "check_against_measurements": "This reaction counts as unchecked, as the check had too few cases like it. On 25 measured binding enthalpies of neutral ligands (mostly CO on transition metals, and amines and ethers on group 13), ωB97M-V is off by a mean of 13 kJ/mol (12%), and misses the marks that were set beforehand.", "check_of_the_search": "Of 139 random reactions that were searched again, with 2.5 times the effort and other random starts, 0 of 263 species and 2 of 32 saddles came out over 4 kJ/mol lower. The largest fall in a barrier was 41 kJ/mol (13%). The reaction enthalpies moved by a mean of 0.1 kJ/mol (0.04%). That leaves out 1 whose repeat hadn't ended.", "products_less_reactants": {"enthalpy_at_298_K_kJ_per_mol": {"ωB97M-V": 101.1, "PBE0-D3(BJ)": 99.0, "r²SCAN-D4": 102.7, "ωB97M(2)": 107.0, "CCSD(T)": 116.5}, "agreement": "The 5 values agree on its sign. They span 18 kJ/mol, or 17% of ωB97M-V's.", "its_parts_kJ_per_mol": {"ωB97M-V electronic energy": 108.6, "spin–orbit shift": 0.0, "PBE0-D3(BJ) zero-point energy": -7.5, "heating to 298 K": 0.0}, "PBE0-D3(BJ)_entropy_at_298_K_J_per_mol_K": 134, "ωB97M-V_Gibbs_energy_at_1_bar_kJ_per_mol": {"298 K": 61, "500 K": 33, "700 K": 5}, "D3(BJ)_dispersion's_part_of_PBE0's_value_kJ_per_mol": 17.9}, "the_broken_bond_in_PBE0-D3(BJ)": {"ligand": "NMe3", "distances_Å": {"Zn–N": 2.111}, "bond_order": 0.18, "relaxed_force_constant_N_per_m": 87, "ligand's_intrinsic_charge_e": 0.08, "ligand's_Bader_charge_e": 0.14, "electronic_energy_to_part_the_unrelaxed_fragments_kJ_per_mol": 144, "their_relaxation_afterwards_kJ_per_mol": {"the rest": -34, "the ligand": -4}}, "ceilings_on_the_rate": {"method": "A rough ceiling, as no path was searched: the equilibrium constant, times the rate at which the two products would rejoin if every collision of hard spheres 5 Å across did so, and at most kT/h. A barrier to rejoining, a change of spin or the need to line up makes the real rate lower, perhaps by powers of ten. It's the forward rate alone, in the high-pressure limit, so a small molecule at a reactor's pressure can be far slower, and a surface far faster. The rates aren't checked against measurements, and an error of 10 kJ/mol changes one 8-fold at 300 °C. The methods share their entropies, whose error can be tenfold too, and isn't in the spread.", "200 °C": {"log10_of_the_rate_per_s": {"ωB97M-V": 5.7, "PBE0-D3(BJ)": 6.0, "r²SCAN-D4": 5.6, "ωB97M(2)": 5.1, "CCSD(T)": 4.0}, "spread_across_methods_in_powers_of_ten": 1.9, "in_ωB97M-V": {"set_by": "the products' parting", "ΔH_kJ_per_mol": 99, "log10_of_the_prefactor_of_exp(−ΔH/RT)_per_s": 16.7}}, "300 °C": {"log10_of_the_rate_per_s": {"ωB97M-V": 7.7, "PBE0-D3(BJ)": 7.9, "r²SCAN-D4": 7.5, "ωB97M(2)": 7.1, "CCSD(T)": 6.3}, "spread_across_methods_in_powers_of_ten": 1.6, "in_ωB97M-V": {"set_by": "the products' parting", "ΔH_kJ_per_mol": 98, "log10_of_the_prefactor_of_exp(−ΔH/RT)_per_s": 16.6}}, "400 °C": {"log10_of_the_rate_per_s": {"ωB97M-V": 9.0, "PBE0-D3(BJ)": 9.2, "r²SCAN-D4": 8.9, "ωB97M(2)": 8.6, "CCSD(T)": 7.8}, "spread_across_methods_in_powers_of_ten": 1.4, "in_ωB97M-V": {"set_by": "the products' parting", "ΔH_kJ_per_mol": 97, "log10_of_the_prefactor_of_exp(−ΔH/RT)_per_s": 16.5}}}, "species": [{"species": "ZnCl2(NMe3)", "name": "dichloro(trimethylamine)zinc", "formula": "C3H9Cl2NZn", "spin": "singlet", "starts_relaxed": {"by the learned potential": 40, "by DFT, until clearly higher": 2}, "in_PBE0-D3(BJ)": {"bonds_to_the_centre": [{"ligand": "Cl", "count": 2, "distances_Å": {"Zn–Cl": 2.129}, "bond_order": 0.43, "relaxed_force_constant_N_per_m": 208, "ligand's_intrinsic_charge_e": -0.72}, {"ligand": "NMe3", "count": 1, "distances_Å": {"Zn–N": 2.111}, "bond_order": 0.18, "relaxed_force_constant_N_per_m": 87, "ligand's_intrinsic_charge_e": 0.08}], "angles_degrees": {"Cl–Zn–Cl": [144], "Cl–Zn–N": [106, 110]}, "centre's_charge_e": {"intrinsic": 1.37, "Bader": 1.13}, "dipole_moment_D": 6.36, "highest_filled_level_eV": -8.01, "orbital_gap_eV": 7.32, "zero_point_energy_kJ_per_mol": 330.0, "entropy_at_298_K_J_per_mol_K": 427, "strongest_harmonic_infrared_bands_[cm⁻¹,km/mol]": [[435, 75], [855, 42], [1047, 39], [1508, 81], [3026, 111]], "atoms_Å": "Zn 0.000 0.000 0.000; Cl 0.236 -1.604 1.380; Cl -1.433 1.299 -0.909; C 1.794 0.394 -2.258; N 1.871 0.557 -0.803; C 2.088 1.970 -0.478; C 2.958 -0.261 -0.259; H 2.723 0.731 -2.732; H 1.638 -0.658 -2.501; H 0.957 0.975 -2.643; H 3.021 2.329 -0.928; H 2.151 2.091 0.604; H 1.253 2.560 -0.853; H 2.993 -0.151 0.824; H 3.919 0.046 -0.689; H 2.777 -1.310 -0.485"}}, {"species": "ZnCl2", "name": "zinc dichloride", "formula": "Cl2Zn", "spin": "singlet", "starts_relaxed": {"by the learned potential": 8, "by DFT, until clearly higher": 3}, "in_PBE0-D3(BJ)": {"bonds_to_the_centre": [{"ligand": "Cl", "count": 2, "distances_Å": {"Zn–Cl": 2.066}, "bond_order": 0.51, "relaxed_force_constant_N_per_m": 273, "ligand's_intrinsic_charge_e": -0.67}], "angles_degrees": {"Cl–Zn–Cl": [180]}, "centre's_charge_e": {"intrinsic": 1.34, "Bader": 1.11}, "dipole_moment_D": 0.0, "highest_filled_level_eV": -9.17, "orbital_gap_eV": 7.49, "zero_point_energy_kJ_per_mol": 6.6, "entropy_at_298_K_J_per_mol_K": 274, "strongest_harmonic_infrared_bands_[cm⁻¹,km/mol]": [[109, 24], [519, 76]], "atoms_Å": "Zn 0.000 0.000 0.000; Cl 1.932 -0.176 0.710; Cl -1.933 0.175 -0.709"}}, {"species": "NMe3", "name": "trimethylamine", "formula": "C3H9N", "smiles": "CN(C)C", "spin": "singlet"}], "run_times": ["search over shapes, conformers and spins, with the learned potential OrbMol-v2, 3 runs (3 to 16 atoms): 10 to 73 s each on 4 vCPUs (AMD EPYC, Intel Xeon).", "PBE0-D3(BJ) relaxations and vibrations, in the DFT code (16 atoms): 262 s on 8 vCPUs (AMD EPYC).", "single points in four functionals, with PBE0's charges and bond orders, in the DFT code (16 atoms): 124 s on 8 vCPUs (AMD EPYC).", "PBE0-D3(BJ) relaxations and vibrations, in the DFT code, 2 runs (3 to 13 atoms): 19 to 43 s each on 4 vCPUs (AMD EPYC).", "single points in four functionals, with PBE0's charges and bond orders, in the DFT code, 2 runs (3 to 13 atoms): 15 to 40 s each on 4 vCPUs (AMD EPYC).", "CCSD(T) in a triple-zeta basis, and MP2 in a quadruple-zeta one, in the DFT code (16 atoms): 403 s on 16 vCPUs (AMD EPYC).", "CCSD(T) in a triple-zeta basis, and MP2 in a quadruple-zeta one, in the DFT code (3 atoms): 9 s on 4 vCPUs (AMD EPYC).", "CCSD(T) in a triple-zeta basis, and MP2 in a quadruple-zeta one, in the DFT code (13 atoms): 22 s on 8 vCPUs (AMD EPYC).", "PBE0-D3(BJ) single points of the two unrelaxed fragments, in the DFT code (3 atoms): 9 s on 4 vCPUs (AMD EPYC)."]}